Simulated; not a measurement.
{"formula": "YAu8In2", "space_group": "C2/m", "property": "Bader charges", "method": {"name": "r²SCAN, with Bader's analysis of the density", "program": "our DFT code", "known_error": "In our tests on over 100 crystals, our DFT code's and VASP's mean charges of an element differed by 0.01 e in the median, and by about 0.3 e at most, in perchlorates, where our DFT code's match a calculation with all the electrons."}, "notes": ["Sites are numbered by element in the order of the structure's list, and are given only where an element's atoms differ by 0.05 e or more.", "A Bader charge is not an oxidation state: in a salt it's usually smaller, and in an alloy it also counts how the atoms share the space.", "Our own script averages the atoms' charges, and gives any maximum of the density on a bond between two like atoms of a non-metal or metalloid to those atoms.", "Electrons between the atoms, as in an electride, count as an atom's unless the density has a maximum there.", "The values leave out spin–orbit coupling."], "values": {"mean_charges_e": {"Y": 1.86, "Au": -0.43, "In": 0.8}, "charges_of_unlike_sites_e": {"Au1": -0.4, "Au2": -0.33, "Au3": -0.58, "Au4": -0.42}, "mean_basin_volumes_Å3": {"Y": 14.4, "Au": 20.8, "In": 17.0}}, "structure": {"cell": {"a": 13.606, "b": 4.721, "c": 8.068, "beta": 123.94}, "sites": [["Y", "2a", 0, 0, 0], ["Au", "4i", 0.0754, 0, 0.7174], ["Au", "4i", 0.1813, 0, 0.4708], ["Au", "4i", 0.3288, 0, 0.9324], ["Au", "4i", 0.4503, 0, 0.7137], ["In", "4i", 0.3105, 0, 0.2794]], "relaxed_in": "r²SCAN", "starting_structure": "a calculated one from the Alexandria database"}, "ground_state": {"method": "r²SCAN", "program": "our DFT code", "energy_above_hull_meV_per_atom": 39, "magnetic_order": "none"}, "run_times": {"this_property": ["Our DFT code, r²SCAN single point with Bader charges (11 atoms, 432 k-points): 25 s on 16 vCPUs (Intel Xeon)."]}}